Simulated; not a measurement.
{"formula": "PrCuSi", "space_group": "P6_3/mmc", "property": "orbital make-up of the electronic states", "method": {"name": "r²SCAN, with Löwdin's projections of the states", "program": "our DFT code", "known_error": "In our tests on 61 crystals, our DFT code and VASP agreed within 0.05 eV on a centre and 1 point on a share nine times in ten, but another choice of orbitals often changes a share by 10 to 60% of itself, and typically moves a centre by 0.1 eV, or by 0.3 for an early metal's d and 0.7 for a metal's p."}, "notes": ["Our DFT code projects the states on free atoms' orbitals, made orthogonal by Löwdin's method, and our own script averages over energy, so counts and shares are approximate.", "A shell's centre is the mean energy of the middle 80% of its filled states, over all its element's atoms, and its marks are the means around their 10% and 90% points. Its count includes its share of the bonds, so a formally empty shell has one too.", "Energies are from the Fermi level, and states are counted down to −12 eV, or −17 for Pr 5d and Si 3p. A shell may have gaps between its marks, so its centre is a mean and needn't be a level. Weight in a distant band can pull a mark far out, and the centre too.", "Densities of states are of both spins, and are converged to about 5%, except beside narrow peaks and in dips. Those at the Fermi level are averaged over about 0.1 eV, so beside a steep edge they take in its tail.", "The rest of the states lies in shells that aren't named, such as most elements' outer s, or in no orbital, as between the atoms. Most metals' empty p shells aren't projected on, so their neighbours' counts and shares take in part of that weight.", "The d shell of Pr is wide enough to take in part of the neighbours' states, so its weight in the filled states and at the Fermi level can be too high.", "The remaining notes are on the crystal's structure and ground state.", "Pr is calculated as trivalent, with its 4f electrons held in the core, so their moment and levels are left out. Its PAW file is pslibrary's, regenerated with an added f projector that was set by agreement with VASP."], "caution": "The crystal's structure or ground state is in some doubt; see the notes after the results.", "values": {"filled_shells": {"Pr 5d": {"electrons_per_atom": 2.1, "centre_eV": -2.37, "lower_mark_eV": -6.6, "upper_mark_eV": -0.5}, "Cu 3d": {"electrons_per_atom": 9.7, "centre_eV": -3.35, "lower_mark_eV": -4.0, "upper_mark_eV": -2.5}, "Si 3p": {"electrons_per_atom": 3.3, "centre_eV": -2.2, "lower_mark_eV": -4.5, "upper_mark_eV": -0.6}}, "states_at_the_fermi_level_per_eV_per_atom": 0.44, "mean_states_per_eV_per_atom_in_ranges_from_the_fermi_level": {"−1.5 to 0 eV": 0.66, "−0.3 to 0 eV": 0.29, "0 to 0.3 eV": 0.81, "0 to 1.5 eV": 0.43}, "shares_at_the_fermi_level_percent": {"Pr 5d": 64, "Si 3p": 17, "Cu 3d": 6, "the rest": 13}, "states_at_the_fermi_level_per_eV_per_atom_of_its_element": {"Pr 5d": 0.84, "Cu 3d": 0.083, "Si 3p": 0.22}}, "structure": {"cell": {"a": 4.171, "c": 8.263}, "sites": [["Pr", "2a", 0, 0, 0], ["Cu", "2c", "1/3", "2/3", 0.25], ["Si", "2d", "1/3", "2/3", 0.75]], "relaxed_in": "r²SCAN", "starting_structure": "a measured one from the Crystallography Open Database"}, "ground_state": {"method": "r²SCAN", "program": "our DFT code", "energy_above_hull_meV_per_atom": 0, "magnetic_order_without_4f_moments": "none"}, "notes_on_the_results": {"notes": ["Within 1.5 eV of the Fermi level the density of states, per eV and atom and averaged over about 0.1 eV, is highest (1.44) at −0.85 eV. It stays above half of that from −1.08 to −0.68 eV. Within 1.5 eV of the Fermi level it is lowest (0.12) at the upper end of that range.", "The remaining notes are on the crystal's structure and ground state.", "Learned potentials relaxed some other structures of this formula and put them higher, and DFT didn't calculate them, so one may still be lower."]}, "run_times": {"this_property": ["Our DFT code, r²SCAN single point with density of states (6 atoms, 500 k-points, 2,592-point k-mesh for the density of states): 24 s on 4 vCPUs (AMD EPYC)."]}}